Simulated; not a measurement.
{"formula": "EuPtAs", "space_group": "I4_1md", "property": "magnetic moments under pressure", "method": {"name": "r²SCAN, from cells of slightly less and more volume with the shape and atoms relaxed, at 0 K", "program": "dft", "known_error": "In our tests of r²SCAN on three strongly magnetic metals, the net moment's fall with pressure was within 12% of the measured one in two of them, but three times too small in YFe₂, and in 29 crystals whose d ln m/d ln V was 1 or more, another meta-GGA found no magnetic order in half, and typically differed by a factor of two in the rest."}, "notes": ["The values leave out spin–orbit coupling.", "The remaining notes are on the crystal's structure and ground state.", "r²SCAN can make the volume of a compound of divalent Eu 5% too small. It also binds trivalent Eu too weakly, by about 0.6 eV for each Eu atom beyond its usual error, in our test against measurement.", "r²SCAN puts europium's filled 4f states too high, which often closes a gap.", "r²SCAN can choose the wrong magnetic order in a metal."], "caution": "The crystal's structure or ground state is in some doubt; see the notes after the results.", "structure": {"cell": {"a": 4.215, "c": 14.988}, "sites": [["Eu", "4a", 0, 0, 0], ["Pt", "4a", 0, 0, 0.4166], ["As", "4a", 0, 0, 0.5817]], "relaxed_in": "r²SCAN", "starting_structure": "a calculated one from the Materials Project"}, "values": {"log_moment_slope_with_log_volume": 0.05, "hydrostatic_bulk_modulus_GPa": 94.0}, "ground_state": {"method": "r²SCAN", "program": "dft", "energy_above_hull_meV_per_atom": 0, "magnetic_order": "antiferromagnetic", "kind_of_order_is_decided_in_this_method": false}, "notes_on_the_results": {"notes": ["With 2% less and more volume (steps of 0.02 in ln V), and the shape and atoms relaxed, in the same magnetic order, the pressure changes by +1.97 and −1.79 GPa, which is a bulk modulus of 94.0 GPa. Each 1% of volume changes a by 0.43% and c by 0.13%.", "The integral of the spin density's size, which is 2.32 μB per atom, changes by −0.11% when squeezed and by +0.11% when stretched, so d ln m/d ln V is 0.05.", "The remaining notes are on the crystal's structure and ground state.", "The magnetic order is undecided, since the lowest states are too close to rank with confidence.", "Spin–orbit coupling takes the ground state's density of states at the Fermi level from 0.73 to 1.20 per eV per atom. So large a change may come from a sharp peak, and is then unreliable."]}, "run_times": {"this_property": ["r²SCAN relaxation in a fixed cell, 7 runs (24 atoms, 175 k-points, spin-polarised): from 5.2 min (2 steps) to 9.8 min (4 steps) on 16 vCPUs (AMD EPYC), summing to 53 min."]}}